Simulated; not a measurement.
{"formula": "LaIn2Ga2", "space_group": "I4/mmm", "property": "orbital make-up of the electronic states", "method": {"name": "r²SCAN, with Löwdin's projections of the states", "program": "our DFT code", "known_error": "In our tests on 61 crystals, our DFT code and VASP agreed within 0.05 eV on a centre and 1 point on a share nine times in ten, but another choice of orbitals often changes a share by 10 to 60% of itself, and typically moves a centre by 0.1 eV, or by 0.3 for an early metal's d and 0.7 for a metal's p."}, "notes": ["Our DFT code projects the states on free atoms' orbitals, made orthogonal by Löwdin's method, and our own script averages over energy, so counts and shares are approximate.", "A shell's centre is the mean energy of the middle 80% of its filled states, over all its element's atoms, and its marks are the means around their 10% and 90% points. Its count includes its share of the bonds, so a formally empty shell has one too.", "Energies are from the Fermi level, and states are counted down to −12 eV, or −17 for La 5d, In 5s, In 5p, Ga 4s and Ga 4p. A shell may have gaps between its marks, so its centre is a mean and needn't be a level. Weight in a distant band can pull a mark far out, and the centre too.", "Densities of states are of both spins, and are converged to about 5%, except beside narrow peaks and in dips. Those at the Fermi level are averaged over about 0.1 eV, so beside a steep edge they take in its tail.", "The rest of the states lies in shells that aren't named, such as most elements' outer s, or in no orbital, as between the atoms. Most metals' empty p shells aren't projected on, so their neighbours' counts and shares take in part of that weight.", "The d shell of La is wide enough to take in part of the neighbours' states, so its weight in the filled states and at the Fermi level can be too high.", "The f shell of La is empty in the free atom, so its count is mixed in from other states, and its weight in the filled states and at the Fermi level depends much on the projection.", "These states are calculated without spin–orbit coupling, which would split In 5p."], "values": {"filled_shells": {"La 5d": {"electrons_per_atom": 2.1, "centre_eV": -2.25, "lower_mark_eV": -6.9, "upper_mark_eV": -0.3}, "La 4f": {"electrons_per_atom": 0.2, "centre_eV": -1.18, "lower_mark_eV": -4.3, "upper_mark_eV": -0.1}, "In 5s": {"electrons_per_atom": 1.0, "centre_eV": -6.1, "lower_mark_eV": -9.8, "upper_mark_eV": -1.9}, "In 5p": {"electrons_per_atom": 1.9, "centre_eV": -3.99, "lower_mark_eV": -8.6, "upper_mark_eV": -1.1}, "Ga 4s": {"electrons_per_atom": 1.1, "centre_eV": -6.72, "lower_mark_eV": -9.6, "upper_mark_eV": -1.7}, "Ga 4p": {"electrons_per_atom": 2.2, "centre_eV": -3.41, "lower_mark_eV": -7.5, "upper_mark_eV": -1.0}}, "states_at_the_fermi_level_per_eV_per_atom": 0.4, "mean_states_per_eV_per_atom_in_ranges_from_the_fermi_level": {"−1.5 to 0 eV": 0.34, "−0.3 to 0 eV": 0.45, "0 to 0.3 eV": 0.36, "0 to 1.5 eV": 0.8}, "shares_at_the_fermi_level_percent": {"La 5d": 29, "Ga 4p": 22, "In 5p": 16, "Ga 4s": 12, "In 5s": 9, "La 4f": 9, "the rest": 4}, "states_at_the_fermi_level_per_eV_per_atom_of_its_element": {"La 5d": 0.58, "La 4f": 0.17, "In 5s": 0.087, "In 5p": 0.16, "Ga 4s": 0.12, "Ga 4p": 0.23}}, "structure": {"cell": {"a": 4.477, "c": 11.83}, "sites": [["La", "2a", 0, 0, 0], ["In", "4d", 0, 0.5, 0.25], ["Ga", "4e", 0, 0, 0.3958]], "relaxed_in": "r²SCAN", "starting_structure": "a calculated one from the Alexandria database"}, "ground_state": {"method": "r²SCAN", "program": "our DFT code", "energy_above_hull_meV_per_atom": 53, "magnetic_order": "none"}, "notes_on_the_results": {"notes": ["Within 1.5 eV of the Fermi level the density of states, per eV and atom and averaged over about 0.1 eV, is highest (2.34) at the upper end of that range. Within 1.5 eV of the Fermi level it is lowest (0.19) at −0.90 eV."]}, "run_times": {"this_property": ["Our DFT code, r²SCAN single point with density of states (5 atoms, 9×9×9 k-mesh, 16×16×16 k-mesh for the density of states): 13 s on 16 vCPUs (Intel Xeon)."]}}